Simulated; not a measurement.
{"formula": "SrRh2", "space_group": "Fd-3m", "property": "orbital make-up of the electronic states", "method": {"name": "r²SCAN, with Löwdin's projections of the states", "program": "our DFT code", "known_error": "In our tests on 61 crystals, our DFT code and VASP agreed within 0.05 eV on a centre and 1 point on a share nine times in ten, but another choice of orbitals often changes a share by 10 to 60% of itself, and typically moves a centre by 0.1 eV, or by 0.3 for an early metal's d and 0.7 for a metal's p."}, "notes": ["Our DFT code projects the states on free atoms' orbitals, made orthogonal by Löwdin's method, and our own script averages over energy, so counts and shares are approximate.", "A shell's centre is the mean energy of the middle 80% of its filled states, over all its element's atoms, and its marks are the means around their 10% and 90% points. Its count includes its share of the bonds, so a formally empty shell has one too.", "Energies are from the Fermi level, and states are counted down to −12 eV. A shell may have gaps between its marks, so its centre is a mean and needn't be a level. Weight in a distant band can pull a mark far out, and the centre too.", "Densities of states are of both spins, and are converged to about 5%, except beside narrow peaks and in dips. Those at the Fermi level are averaged over about 0.1 eV, so beside a steep edge they take in its tail.", "The rest of the states lies in shells that aren't named, such as most elements' outer s, or in no orbital, as between the atoms. Most metals' empty p shells aren't projected on, so their neighbours' counts and shares take in part of that weight.", "The empty d shell of Sr is projected on for the shares, and not for the counts.", "The d shell of Sr is wide enough to take in part of the neighbours' states, so its weight at the Fermi level can be too high."], "caution": "The crystal's structure or ground state is in some doubt; see the notes after the results.", "structure": {"origin_choice": 2, "cell": {"a": 7.694}, "sites": [["Sr", "8a", 0.125, 0.125, 0.125], ["Rh", "16d", 0.5, 0.5, 0.5]], "relaxed_in": "r²SCAN", "starting_structure": "a measured one from the Crystallography Open Database"}, "values": {"filled_shells": {"Rh 4d": {"electrons_per_atom": 8.5, "centre_eV": -1.99, "lower_mark_eV": -3.6, "upper_mark_eV": -0.5}}, "states_at_the_fermi_level_per_eV_per_atom": 0.78, "mean_states_per_eV_per_atom_in_ranges_from_the_fermi_level": {"−1.5 to 0 eV": 1.6, "−0.3 to 0 eV": 0.9, "0 to 0.3 eV": 0.84, "0 to 1.5 eV": 0.56}, "shares_at_the_fermi_level_percent": {"Rh 4d": 88, "Sr 4d": 6, "the rest": 6}, "states_at_the_fermi_level_per_eV_per_atom_of_its_element": {"Sr 4d": 0.14, "Rh 4d": 1.03}}, "ground_state": {"method": "r²SCAN", "program": "our DFT code", "energy_above_hull_meV_per_atom": 0, "magnetic_order": "ferromagnetic"}, "notes_on_the_results": {"notes": ["Within 1.5 eV of the Fermi level the density of states, per eV and atom and averaged over about 0.1 eV, is highest (2.60) at −0.70 eV. Within 1.5 eV of the Fermi level it is lowest (0.34) at +0.95 eV.", "The remaining notes are on the crystal's structure and ground state.", "DFT often gives a metal weak moments that the real one lacks, so this one's may not be real."]}, "run_times": {"this_property": ["Our DFT code, r²SCAN single point with density of states, 4 runs (6 atoms, 8×8×8 k-mesh, 15×15×15 k-mesh for the density of states, spin-polarised): 25 to 59 s each on 4 vCPUs, summing to 2.5 min.", "Our DFT code, r²SCAN single point with density of states, 2 runs (6 atoms, 12×12×12 k-mesh, 15×15×15 k-mesh for the density of states, spin-polarised): 28 to 29 s each on 16 vCPUs.", "Together these used 25 vCPU-minutes.", "Of these, the runs added for the analysis of the shells used 12 vCPU-minutes.", "Of these, the runs added for the analysis of the Fermi level used 13 vCPU-minutes."]}}